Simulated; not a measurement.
{"formula": "RhGe13Si17P", "space_group": "P1", "property": "Bader charges", "method": {"name": "r²SCAN, with Bader's analysis of the density", "program": "our DFT code", "known_error": "In our tests on over 100 crystals, our DFT code's and VASP's mean charges of an element differed by 0.01 e in the median, and by about 0.3 e at most, in perchlorates, where our DFT code's match a calculation with all the electrons."}, "notes": ["Sites are numbered by element in the order of the structure's list, and are given only where an element's atoms differ by 0.05 e or more.", "A Bader charge is not an oxidation state: in a salt it's usually smaller, and in an alloy it also counts how the atoms share the space.", "Our own script averages the atoms' charges, and gives any maximum of the density on a bond between two like atoms of a non-metal or metalloid to those atoms.", "Electrons between the atoms, as in an electride, count as an atom's unless the density has a maximum there."], "caution": "The crystal's structure or ground state is in some doubt; see the notes after the results.", "structure": {"cell": {"a": 6.791, "b": 10.235, "c": 10.226, "alpha": 81.72, "beta": 72.14, "gamma": 84.31}, "sites": [["Rh", "1a", -0.0054, -0.0044, -0.0104], ["Ge", "1a", 0.0297, 0.5117, 0.4957], ["Ge", "1a", 0.0244, 0.3807, 0.8818], ["Ge", "1a", 0.0391, 0.1243, 0.64], ["Ge", "1a", 0.141, 0.0864, 0.397], ["Ge", "1a", 0.1362, 0.1883, 0.0225], ["Ge", "1a", 0.1625, 0.3376, 0.6419], ["Ge", "1a", 0.5265, 0.6959, 0.4398], ["Ge", "1a", 0.5174, 0.0704, 0.321], ["Ge", "1a", 0.5156, 0.1918, 0.9488], ["Ge", "1a", 0.532, 0.5731, 0.8168], ["Ge", "1a", 0.6605, 0.1443, 0.7093], ["Ge", "1a", 0.6535, 0.2804, 0.3311], ["Ge", "1a", 0.6577, 0.6545, 0.1977], ["Si", "1a", 0.0335, 0.8827, 0.3623], ["Si", "1a", 0.0249, 0.2607, 0.2506], ["Si", "1a", 0.0387, 0.7595, 0.7501], ["Si", "1a", 0.0341, 0.6412, 0.1187], ["Si", "1a", 0.1535, 0.7181, 0.5131], ["Si", "1a", 0.1551, 0.8512, 0.122], ["Si", "1a", 0.157, 0.5871, 0.8913], ["Si", "1a", 0.1556, 0.4657, 0.258], ["Si", "1a", 0.1916, 0.9517, 0.7743], ["Si", "1a", 0.5237, 0.831, 0.061], ["Si", "1a", 0.5229, 0.4502, 0.1869], ["Si", "1a", 0.5345, 0.3219, 0.5692], ["Si", "1a", 0.55, 0.9396, 0.6796], ["Si", "1a", 0.6571, 0.5238, 0.5811], ["Si", "1a", 0.6512, 0.3972, 0.9599], ["Si", "1a", 0.6707, 0.7793, 0.8296], ["Si", "1a", 0.6693, 0.8963, 0.4488], ["P", "1a", 0.643, 0.0242, 0.0916]], "relaxed_in": "r²SCAN", "starting_structure": "a calculated one from the Open Quantum Materials Database"}, "values": {"mean_charges_e": {"Rh": -0.9, "Ge": -0.15, "Si": 0.22, "P": -0.86}, "charges_of_unlike_sites_e": {"Ge1": -0.26, "Ge2": -0.19, "Ge3": -0.11, "Ge4": -0.21, "Ge5": 0.15, "Ge6": -0.1, "Ge7": -0.29, "Ge8": 0.08, "Ge9": 0.07, "Ge10": -0.34, "Ge11": -0.2, "Ge12": -0.28, "Ge13": -0.26, "Si1": 0.1, "Si2": 0.24, "Si3": -0.01, "Si4": 0.05, "Si5": 0.16, "Si6": 0.62, "Si7": 0.16, "Si8": 0.09, "Si9": 0.48, "Si10": 0.47, "Si11": 0.19, "Si12": 0.27, "Si13": 0.1, "Si14": 0.27, "Si15": 0.25, "Si16": 0.06, "Si17": 0.18}, "mean_basin_volumes_Å3": {"Rh": 23.9, "Ge": 22.3, "Si": 19.5, "P": 23.1}}, "ground_state": {"method": "r²SCAN", "program": "our DFT code", "energy_above_hull_meV_per_atom": 76, "magnetic_order": "none"}, "notes_on_the_results": {"notes": ["The remaining notes are on the crystal's structure and ground state.", "The ground state's bands, in r²SCAN, touch or overlap only slightly, and that functional can close a real gap."]}, "run_times": {"this_property": ["Our DFT code, r²SCAN single point with Bader charges (32 atoms, 144 k-points): 66 s on 16 vCPUs (AMD EPYC)."]}}